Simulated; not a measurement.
{"formula": "La2CuMnSe5", "space_group": "Cmc2_1", "property": "orbital make-up of the electronic states", "method": {"name": "r²SCAN, with Löwdin's projections of the states", "program": "our DFT code", "known_error": "In our tests on 61 crystals, our DFT code and VASP agreed within 0.05 eV on a centre and 1 point on a share nine times in ten, but another choice of orbitals often changes a share by 10 to 60% of itself, and typically moves a centre by 0.1 eV, or by 0.3 for an early metal's d and 0.7 for a metal's p."}, "notes": ["Our DFT code projects the states on free atoms' orbitals, made orthogonal by Löwdin's method, and our own script averages over energy, so counts and shares are approximate.", "A shell's centre is the mean energy of the middle 80% of its filled states, over all its element's atoms, and its marks are the means around their 10% and 90% points. Its count includes its share of the bonds, so a formally empty shell has one too.", "Energies are from the Fermi level, and states are counted down to −12 eV, or −17 for La 5d and Se 4p. A shell may have gaps between its marks, so its centre is a mean and needn't be a level. Weight in a distant band can pull a mark far out, and the centre too.", "Densities of states are of both spins, and are converged to about 5%, except beside narrow peaks and in dips. Those at the Fermi level are averaged over about 0.1 eV, so beside a steep edge they take in its tail.", "The rest of the states lies in shells that aren't named, such as most elements' outer s, or in no orbital, as between the atoms. Most metals' empty p shells aren't projected on, so their neighbours' counts and shares take in part of that weight.", "The d shell of La is wide enough to take in part of the neighbours' states, so its weight in the filled states and at the Fermi level can be too high.", "The f shell of La is empty in the free atom, so its count is mixed in from other states, and its weight in the filled states and at the Fermi level depends much on the projection.", "These states are calculated without spin–orbit coupling, which would split Se 4p.", "The remaining notes are on the crystal's structure and ground state.", "Without a U, r²SCAN can turn an insulating sulfide or selenide with moments into a metal, as r²SCAN did GaV₄S₈ in our tests, though most such metals had no gap in HSE06 either.", "r²SCAN can give a metal moments that are too large, or that the real one lacks, and can choose the wrong order."], "values": {"filled_shells": {"La 5d": {"electrons_per_atom": 1.8, "centre_eV": null, "lower_mark_eV": null, "upper_mark_eV": -1.2}, "La 4f": {"electrons_per_atom": 0.2, "centre_eV": -1.81, "lower_mark_eV": -3.5, "upper_mark_eV": -0.4}, "Cu 3d": {"electrons_per_atom": 9.6, "centre_eV": -2.27, "lower_mark_eV": -3.7, "upper_mark_eV": -0.8}, "Mn 3d": {"electrons_per_atom": 5.3, "centre_eV": -3.2, "lower_mark_eV": -4.2, "upper_mark_eV": -1.4}, "Se 4p": {"electrons_per_atom": 4.7, "centre_eV": -2.74, "lower_mark_eV": -4.6, "upper_mark_eV": -0.8}}, "states_at_the_fermi_level_per_eV_per_atom": 0.49, "mean_states_per_eV_per_atom_in_ranges_from_the_fermi_level": {"−1.5 to 0 eV": 0.62, "−0.3 to 0 eV": 0.51, "0 to 0.3 eV": 0.35, "0 to 1.5 eV": 0.098}, "shares_at_the_fermi_level_percent": {"Se 4p": 61, "Cu 3d": 16, "Mn 3d": 10, "La 5d": 7, "La 4f": 2, "the rest": 4}, "states_at_the_fermi_level_per_eV_per_atom_of_its_element": {"La 5d": 0.15, "La 4f": 0.046, "Cu 3d": 0.73, "Mn 3d": 0.45, "Se 4p": 0.54}}, "structure": {"cell": {"a": 4.086, "b": 17.574, "c": 11.88}, "sites": [["La", "4a", 0, 0.1151, 0], ["La", "4a", 0, 0.1266, 0.3854], ["Cu", "4a", 0, 0.4326, 0.2441], ["Mn", "4a", 0, 0.1977, 0.6791], ["Se", "4a", 0, 0.0521, 0.643], ["Se", "4a", 0, 0.2886, 0.0289], ["Se", "4a", 0, 0.3053, 0.3362], ["Se", "4a", 0, 0.3503, 0.6895], ["Se", "4a", 0, 0.5005, 0.4187]], "relaxed_in": "r²SCAN", "starting_structure": "a calculated one from the Alexandria database"}, "ground_state": {"method": "r²SCAN", "program": "our DFT code", "energy_above_hull_meV_per_atom": 41, "magnetic_order": "ferromagnetic"}, "notes_on_the_results": {"notes": ["Part of La 5d lies far down, among the s bands, which pull its lower mark down to −11.5 eV, and can pull its centre too, which comes out at −3.63 eV, so neither is given as a value.", "Within 1.5 eV of the Fermi level the density of states, per eV and atom and averaged over about 0.1 eV, is highest (0.93) at the lower end of that range. Unaveraged, it is under 0.002, as in a gap or a very light band, from about +0.38 to +0.83 eV."]}, "run_times": {"this_property": ["Our DFT code, r²SCAN single point with density of states (18 atoms, 243 k-points, 1,734-point k-mesh for the density of states, spin-polarised): 14 min on 16 vCPUs (AMD EPYC)."]}}